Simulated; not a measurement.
{"formula": "MgS2O7", "space_group": "P-1", "property": "band gap under pressure", "method": {"name": "r²SCAN, from cells of slightly less and more volume with the shape and atoms relaxed, at 0 K", "program": "dft", "known_error": "In our tests of r²SCAN on nine mostly stiff crystals without moments, the gap's dE/d ln V was on average 1.0 eV from the measured one and its dE/dP 7 meV per GPa, though a soft crystal's error per GPa can be many times that."}, "notes": ["The remaining notes are on the crystal's structure and ground state.", "The gap in r²SCAN is typically 20 to 30% too narrow, by our tests."], "structure": {"cell": {"a": 4.911, "b": 6.982, "c": 8.237, "alpha": 92.44, "beta": 94.7, "gamma": 105.99}, "sites": [["Mg", "1a", 0, 0, 0], ["Mg", "1h", 0.5, 0.5, 0.5], ["S", "2i", 0.0043, 0.643, 0.2662], ["S", "2i", 0.3685, 0.7505, 0.811], ["O", "2i", 0.0884, 0.8077, 0.1646], ["O", "2i", 0.1578, 0.3212, 0.6025], ["O", "2i", 0.1584, 0.8591, 0.8199], ["O", "2i", 0.2169, 0.5243, 0.8622], ["O", "2i", 0.2328, 0.558, 0.3148], ["O", "2i", 0.3974, 0.1893, 0.063], ["O", "2i", 0.4467, 0.7294, 0.647]], "relaxed_in": "r²SCAN", "starting_structure": "a calculated one from the Materials Project"}, "values": {"gap_slope_with_pressure_meV_per_GPa": 88.3, "gap_slope_with_log_volume_eV": -2.84, "least_direct_gap_slope_with_log_volume_eV": -2.84, "hydrostatic_bulk_modulus_GPa": 32.2}, "ground_state": {"method": "r²SCAN", "program": "dft", "energy_above_hull_meV_per_atom": 0, "band_gap_eV": 6.62, "magnetic_order": "none"}, "notes_on_the_results": {"notes": ["With 2% less and more volume (steps of 0.02 in ln V), and the shape and atoms relaxed, the pressure changes by +0.58 and −0.70 GPa, which is a bulk modulus of 32.2 GPa. Each 1% of volume changes a by 0.27%, b by 0.03% and c by 0.48%, and the angles too.", "The r²SCAN gap changes by +60 meV when squeezed and by −54 meV when stretched, so dE/d ln V is −2.84 eV and dE/dP is 88.3 meV per GPa.", "The gap stays direct, so the least direct gap has nearly the same slope."]}, "run_times": {"this_property": ["r²SCAN relaxation in a fixed cell, 11 runs (20 atoms, 160 k-points): from 31 s (4 steps) to 2.3 min (9 steps) on 16 vCPUs, summing to 12 min.", "r²SCAN single point with band energies, 3 runs (20 atoms, 40 k-points): from 6 s (bands at 66 k-points) to 6 s (bands at 82 k-points) on 16 vCPUs (AMD EPYC), summing to 18 s.", "Together these used 3.3 vCPU-hours."]}}